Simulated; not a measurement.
{"formula": "C4H6Ag2F6O7S2", "space_group": "P-1", "property": "refractive index and optical absorption", "method": {"name": "r²SCAN+rVV10 by independent particles, moved to HSE06's gap, without excitons, local fields, phonons or spin–orbit coupling", "program": "dft", "known_error": "In our tests on 54 crystals with direct gaps over 1.2 eV, it missed the refractive index measured below the gap by 3% on average, while Abbe numbers were about a quarter too high, and absorption near the edge was often only half the measured."}, "notes": ["Local fields would lower the index and the absorption most for light polarised perpendicular to its layers. In our tests on four layered semiconductors, that index less the one within the layers was 0.2 to 0.6 too high, so a large birefringence may be half the real one, and a small one many times too small or of the wrong sign.", "The remaining notes are on the crystal's structure and ground state.", "r²SCAN+rVV10 puts Cu's and Ag's filled d levels too high, so such a compound's gap is typically 0.8 to 1.5 eV too narrow, and can close."], "structure": {"cell": {"a": 5.207, "b": 11.081, "c": 11.832, "alpha": 116.95, "beta": 91.65, "gamma": 97.73}, "sites": [["Ag", "2i", 0.0353, 0.1485, 0.029], ["Ag", "2i", 0.3651, 0.6903, 0.9964], ["H", "2i", -0.0089, 0.4448, 0.3395], ["H", "2i", 0.111, 0.2949, 0.3208], ["H", "2i", 0.2048, 0.4324, 0.1331], ["H", "2i", 0.2257, 0.4543, 0.4555], ["H", "2i", 0.4344, 0.5452, 0.3163], ["H", "2i", 0.4483, 0.6062, 0.7054], ["C", "2i", 0.0415, 0.2439, 0.6564], ["C", "2i", 0.1632, 0.4049, 0.3535], ["C", "2i", 0.3799, 0.4352, 0.2836], ["C", "2i", 0.4032, 0.8865, 0.6537], ["O", "2i", -0.0036, 0.7329, 0.1155], ["O", "2i", 0.0591, 0.4774, 0.86], ["O", "2i", 0.241, 0.0477, 0.1572], ["O", "2i", 0.3046, 0.371, 0.1471], ["O", "2i", 0.3267, 0.8357, 0.8464], ["O", "2i", 0.3869, 0.0757, 0.887], ["O", "2i", 0.4254, 0.3558, 0.8411], ["S", "2i", 0.1445, 0.3464, 0.8288], ["S", "2i", 0.4771, 0.9435, 0.8257], ["F", "2i", 0.1199, 0.1231, 0.6115], ["F", "2i", 0.1443, 0.3106, 0.5941], ["F", "2i", 0.1523, 0.8881, 0.6305], ["F", "2i", 0.2174, 0.7749, 0.3636], ["F", "2i", 0.4518, 0.0312, 0.3819], ["F", "2i", 0.4502, 0.7585, 0.5862]], "relaxed_in": "r²SCAN+rVV10", "starting_structure": "a measured one from the Crystallography Open Database"}, "values": {"refractive_index_at_long_wavelengths": 1.59, "electronic_permittivity": 2.52, "refractive_index_at_589_nm": 1.6, "refractive_index_at_589_nm_by_polarisation": {"nearly perpendicular to the ab plane": 1.58, "at 42° from b": 1.61, "at 35° from a": 1.62}, "birefringence_at_long_wavelengths": 0.036, "birefringence_at_589_nm": 0.037, "abbe_number": 64, "onset_of_direct_absorption_at_1_per_μm_eV": 5.61, "onset_above_band_gap_eV": 0.84, "onset_of_direct_absorption_at_10_per_μm_eV": 7.34, "direct_absorption_at_589_nm_per_μm": 0, "efficiency_of_an_ideal_solar_cell_0.5_μm_thick_by_direct_absorption_percent": 0.0}, "ground_state": {"method": "r²SCAN+rVV10", "program": "dft", "energy_above_hull_meV_per_atom": 255, "magnetic_order": "none"}, "notes_on_the_results": {"notes": ["Every transition is moved up by 1.45 eV, which makes the least direct gap 4.89 eV, as in HSE06. The band gap in HSE06 is 4.76 eV, and without phonons nothing is absorbed between the two.", "The transition across r²SCAN+rVV10's least direct gap, at Γ, is forbidden or nearly so: its Kane energy 2|p|²/m is under 0.01 eV. No transition at that point up to 3.0 eV higher has a mean Kane energy of 1 eV.", "Direct absorption that is under 1 per μm, but can still matter in a thick piece, begins at the least direct gap of 4.89 eV.", "Some polarisation reaches 1 per μm at 5.43 eV, and at 5.78 eV all of them do, a spread of 0.35 eV. The first polarisation lies at 25° from a and the last at 24° from b, 89° apart. In between, the strongest absorption falls back to 1.7 per μm, at 5.71 eV.", "Up to 12 eV, the mean ε₂, smoothed by 0.1 eV, has a peak of 1.6 at 8.9 eV.", "The onsets share the error of HSE06's gap. In our tests on crystals other than halides to which it gave 4 to 6 eV, HSE06 missed 14 measured band gaps by 0.4 eV on average, nearly always too narrow, and 28 edges of absorption by as much, either way.", "The remaining notes are on the crystal's structure and ground state.", "Its volume ends 6% smaller than in the measured structure from which it began. The calculation leaves out thermal and zero-point expansion."]}, "run_times": {"this_property": ["HSE06 single point with band energies (54 atoms, 12 k-points, bands at 5 k-points): 46 s on 32 vCPUs (AMD EPYC).", "r²SCAN+rVV10 single point with independent-particle optics (54 atoms, 36 k-points, 18-point k-mesh for the optics, 295 bands, k·p interpolation between the k-points): 69 s on 16 vCPUs (AMD EPYC).", "r²SCAN+rVV10 single point with independent-particle optics (54 atoms, 36 k-points, 1 k-point for the optics, 78 empty bands): 40 s on 16 vCPUs (AMD EPYC).", "Together these used 54 vCPU-minutes."]}}